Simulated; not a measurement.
{"formula": "Sc6SnSe3", "space_group": "P2_1/m", "property": "Bader charges", "method": {"name": "r²SCAN, with Bader's analysis of the density", "program": "our DFT code", "known_error": "In our tests on over 100 crystals, our DFT code's and VASP's mean charges of an element differed by 0.01 e in the median, and by about 0.3 e at most, in perchlorates, where our DFT code's match a calculation with all the electrons."}, "notes": ["Sites are numbered by element in the order of the structure's list, and are given only where an element's atoms differ by 0.05 e or more.", "A Bader charge is not an oxidation state: in a salt it's usually smaller, and in an alloy it also counts how the atoms share the space.", "Our own script averages the atoms' charges, and gives any maximum of the density on a bond between two like atoms of a non-metal or metalloid to those atoms.", "Electrons between the atoms, as in an electride, count as an atom's unless the density has a maximum there.", "The values leave out spin–orbit coupling."], "caution": "The crystal's structure or ground state is in some doubt; see the notes after the results.", "structure": {"cell": {"a": 11.207, "b": 3.891, "c": 11.488, "beta": 116.19}, "sites": [["Sc", "2e", 0.0572, 0.25, 0.4182], ["Sc", "2e", 0.1387, 0.25, 0.991], ["Sc", "2e", 0.4078, 0.25, 0.5405], ["Sc", "2e", 0.5739, 0.25, 0.916], ["Sc", "2e", 0.7112, 0.25, 0.2769], ["Sc", "2e", 0.7832, 0.25, 0.7546], ["Sn", "2e", 0.4203, 0.25, 0.2702], ["Se", "2e", 0.0257, 0.25, 0.1635], ["Se", "2e", 0.3265, 0.25, 0.9004], ["Se", "2e", 0.7704, 0.25, 0.5246]], "relaxed_in": "r²SCAN", "starting_structure": "a calculated one from the Alexandria database"}, "values": {"mean_charges_e": {"Sc": 1.24, "Sn": -2.25, "Se": -1.73}, "charges_of_unlike_sites_e": {"Sc1": 0.86, "Sc2": 1.33, "Sc3": 1.32, "Sc4": 1.43, "Sc5": 1.27, "Sc6": 1.24, "Se1": -1.62, "Se2": -1.7, "Se3": -1.88}, "mean_basin_volumes_Å3": {"Sc": 15.5, "Sn": 38.1, "Se": 31.3}}, "ground_state": {"method": "r²SCAN", "program": "our DFT code", "energy_above_hull_meV_per_atom": 98, "magnetic_order": "ferrimagnetic", "kind_of_order_is_decided_in_this_method": false}, "notes_on_the_results": {"notes": ["The remaining notes are on the crystal's structure and ground state.", "The magnetic order is undecided, since the lowest states are too close to rank with confidence. DFT often gives a metal weak moments that the real one lacks, so this one's may not be real."]}, "run_times": {"this_property": ["Our DFT code, r²SCAN single point with Bader charges (40 atoms, 120 k-points, spin-polarised): 18 min on 16 vCPUs (Intel Xeon)."]}}